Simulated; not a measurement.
{"formula": "Sc5MnRh6", "space_group": "Immm", "property": "magnetic moments under pressure", "method": {"name": "r²SCAN, from cells of slightly less and more volume with the shape and atoms relaxed, at 0 K", "program": "dft", "known_error": "In our tests of r²SCAN on three strongly magnetic metals, the net moment's fall with pressure was within 12% of the measured one in two of them, but three times too small in YFe₂, and in 29 crystals whose d ln m/d ln V was 1 or more, another meta-GGA found no magnetic order in half, and typically differed by a factor of two in the rest."}, "notes": ["The remaining notes are on the crystal's structure and ground state.", "r²SCAN can give a metal moments that are too large, or that the real one lacks, and can choose the wrong order."], "values": {"log_moment_slope_with_log_volume": 0.52, "hydrostatic_bulk_modulus_GPa": 153}, "structure": {"cell": {"a": 4.491, "b": 6.387, "c": 13.469}, "sites": [["Sc", "2a", 0, 0, 0], ["Sc", "4i", 0, 0, 0.3405], ["Sc", "4j", 0.5, 0, 0.1689], ["Mn", "2d", 0.5, 0, 0.5], ["Rh", "4h", 0, 0.2526, 0.5], ["Rh", "8l", 0, 0.25, 0.1663]], "relaxed_in": "r²SCAN", "starting_structure": "a calculated one from the Alexandria database"}, "ground_state": {"method": "r²SCAN", "program": "dft", "energy_above_hull_meV_per_atom": 3, "magnetic_order": "ferromagnetic"}, "notes_on_the_results": {"notes": ["With 2% less and more volume (steps of 0.02 in ln V), and the shape and atoms relaxed, in the same magnetic order, the pressure changes by +3.19 and −2.92 GPa, which is a bulk modulus of 153 GPa. Each 1% of volume changes a by 0.33%, b by 0.34% and c by 0.33%.", "The integral of the spin density's size, which is 0.51 μB per atom, changes by −1.03% when squeezed and by +1.04% when stretched, so d ln m/d ln V is 0.52. The net moment changes by −0.001 and +0.002 μB per formula unit."]}, "run_times": {"this_property": ["r²SCAN relaxation in a fixed cell, 6 runs (12 atoms, 480 k-points, spin-polarised): from 25 s (3 steps) to 60 s (2 steps) on 16 vCPUs, summing to 4.1 min."]}}